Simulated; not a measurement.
{"formula": "NaCaGeO3(OH)", "space_group": "P2_1", "property": "effective masses", "method": {"name": "r²SCAN without spin–orbit coupling or phonons, as the bare bands' conductivity masses, averaged over each edge's carriers at 300 K", "program": "The DFT code and BoltzTraP2 26.3.1", "known_error": "We have no test on bands as narrow as its holes', whose masses depend strongly on the functional, and whose real carriers often hop as small polarons, while in our tests the electrons' masses of 12 semiconductors were 8% off HSE06's."}, "notes": ["A carrier's mass is the harmonic mean over directions.", "The distance to the next band is the least at one k-point, among the states within 0.1 eV of the edge.", "The remaining notes are on the crystal's structure and ground state.", "The gap in r²SCAN is typically 20 to 30% too narrow, by our tests."], "values": {"electron_mass_mₑ": 0.45, "electron_masses_by_direction_mₑ": {"along [101]": 0.44, "across that direction": 0.46}, "electron_density_of_states_mass_mₑ": 0.44, "effective_density_of_conduction_states_at_300_K_per_cm3": 7.4e+18, "conduction_bottom_at": "Γ", "distance_to_the_next_conduction_band_eV": 2.62, "hole_mass_mₑ": 7.7, "hole_masses_by_direction_mₑ": {"at 7° from [101]": 6.3, "along b": 7.7, "at 7° from [10−1]": 9.7}, "hole_density_of_states_mass_mₑ": 11, "effective_density_of_valence_states_at_300_K_per_cm3": 9.2e+20, "valence_top_at": "Γ", "distance_to_the_next_valence_band_eV": 0.0}, "structure": {"cell": {"a": 5.549, "b": 7.113, "c": 5.576, "beta": 115.76}, "sites": [["Na", "2a", 0.1312, 0, 0.2403], ["Ca", "2a", 0.4959, 0.7502, 0.0072], ["Ge", "2a", 0.1535, 0.5116, 0.3759], ["O", "2a", 0.1906, 0.0011, 0.8134], ["O", "2a", 0.2614, 0.5025, 0.7202], ["O", "2a", 0.2952, 0.3042, 0.2929], ["O", "2a", 0.2948, 0.7029, 0.2874], ["H", "2a", 0.4606, 0.266, 0.4625]], "relaxed_in": "r²SCAN", "starting_structure": "a calculated one from the Open Quantum Materials Database"}, "ground_state": {"method": "r²SCAN", "program": "dft", "energy_above_hull_meV_per_atom": 0, "magnetic_order": "none"}, "run_times": {"this_property": ["r²SCAN single point with band energies, 5 runs (16 atoms, 48 k-points): from 17 s (bands at 80 k-points) to 43 s (bands at 320 k-points) on 16 vCPUs (Intel Xeon), summing to 2.5 min.", "r²SCAN single point with band energies, 2 runs (16 atoms, 48 k-points): 17 s (bands at 1 k-point) and 47 s (bands at 35 k-points) on 4 vCPUs (Intel Xeon).", "BoltzTraP2, band interpolation and Boltzmann transport (16 atoms, 8 bands, 620 irreducible k-points): 25 s on 4 vCPUs (AMD EPYC).", "Together these used 45 vCPU-minutes."]}}